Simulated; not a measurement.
{"formula": "Sc3As2", "space_group": "Pnma", "property": "magnetic ground state among collinear orders", "method": {"name": "r²SCAN", "program": "dft", "known_error": "On metals with no moment on V to Ni or in an f shell in our tests, it told rightly whether a magnet has a net moment or is an antiferromagnet in 4 of 7, gave moments to 7 of 18 that have no magnetic order, and made weak magnets' moments several times too large. Its competing phases and elements may have used one too. Put on one zero, their energies agreed within 0.13 meV per atom in nine of ten, but about one magnetic run in fifty ended in another state."}, "notes": ["The moments are spins alone, and a site's is that within a sphere whose radius is about 0.4 of its atom's shortest bond.", "A label such as Sc1 counts that element's sites, in the structure's order.", "A real form can lie above another if it is made at high pressure or temperature. DFT can also misrank two forms, as r²SCAN puts rutile above anatase, and hcp Co above bcc."], "caution": "Some of these results are doubtful; see the notes after them.", "structure": {"cell": {"a": 10.419, "b": 3.827, "c": 10.317}, "sites": [["Sc", "4c", 0.0474, 0.25, 0.1333], ["Sc", "4c", 0.2243, 0.25, 0.7972], ["Sc", "4c", 0.3715, 0.25, 0.0635], ["As", "4c", 0.3134, 0.25, 0.4962], ["As", "4c", 0.4864, 0.25, 0.8219]], "relaxed_in": "r²SCAN", "starting_structure": "a measured one from the Crystallography Open Database"}, "values": {"magnetic_order": "ferromagnetic", "kind_of_order_is_decided_in_this_method": false, "net_moment_μB_per_formula_unit": 0.83, "magnetisation_T": 0.094, "site_moments_μB": {"Sc1": 0.16, "Sc2": 0.17, "Sc3": 0.14}, "spin_polarisation_at_fermi_level_percent": -4, "list_of_orders": [{"order": "parallel spins", "energy_meV_per_magnetic_atom": 0}, {"order": "spins opposed in all of the Sc2–Sc2 pairs at 3.83 Å (0.2 μB on only half of the Sc)", "energy_meV_per_magnetic_atom": 3.4}, {"order": "no moments", "energy_meV_per_magnetic_atom": 7.9}]}, "ground_state": {"method": "r²SCAN", "program": "dft", "energy_above_hull_meV_per_atom": 9}, "notes_on_the_results": {"notes": ["By their coarse meshes of k-points, the list's energies can be several meV off.", "The polarisation is averaged over about 0.1 eV, and is negative since it favours the minority spin.", "The crystal lies 9 meV per atom above another structure of this formula, one from the Materials Project in space group Pnma too but with its atoms arranged differently.", "The magnetic order is undecided, since the lowest states are too close to rank with confidence. One of them has opposed spins and no net moment, and the values are for another. DFT often gives a metal weak moments that the real one lacks, so this one's may not be real.", "No state is clearly lower than this one, of those found from 53 collinear starts. The list's distances and energies, per Sc, are from rougher runs with fewer k-points, on the structure relaxed from parallel spins. With the two compared states relaxed and with the full k-points, the best other state lies 3.1 meV per Sc higher. One rougher run, whose opposed spins are slight within the atomic spheres, ended 2.5 meV per Sc above parallel spins, and isn't counted among the other states."]}}